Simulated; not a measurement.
{"formula": "Cs2RbIrBr6", "space_group": "Fm-3m", "property": "refractive index and optical absorption", "method": {"name": "r²SCAN+rVV10 by independent particles, moved to HSE06's gap, without excitons, local fields, phonons or spin–orbit coupling", "program": "dft", "known_error": "In our tests on 54 crystals with direct gaps over 1.2 eV, it missed the refractive index measured below the gap by 3% on average, while Abbe numbers were about a quarter too high, and absorption near the edge was often only half the measured."}, "notes": ["If p, d or f levels of Ir form a band edge, spin–orbit coupling mixes them, which can brighten a weak or forbidden transition, though not one that parity forbids.", "If this gap lies between the filled and the empty d levels of Ir, excitations within that shell can absorb light far below it.", "The onsets share the error of HSE06's gap. In our tests on nine compounds of Pd, Pt or Ir without moments, none an oxide, fluoride or chloride, HSE06 missed the measured gap by 0.3 eV on average, either way.", "The remaining notes are on the crystal's structure and ground state.", "In our tests on compounds of Rh, Ir, Pd, Pt or Au with oxygen or a halogen, the gap in r²SCAN+rVV10 was typically 30 to 50% narrower than HSE06's, which may itself be too wide.", "With spin–orbit coupling a gap in r²SCAN+rVV10 is usually too narrow, so it needn't be nearer the real one than the gap without."], "caution": "Some of these results are doubtful; see the notes after them.", "values": {"refractive_index_at_long_wavelengths": 1.84, "electronic_permittivity": 3.39, "refractive_index_at_589_nm": 1.89, "abbe_number": 25, "onset_of_direct_absorption_at_1_per_μm_eV": 3.74, "onset_above_band_gap_eV": 0.58, "onset_of_direct_absorption_at_10_per_μm_eV": 4.88, "direct_absorption_at_589_nm_per_μm": 0, "efficiency_of_an_ideal_solar_cell_0.5_μm_thick_by_direct_absorption_percent": 0.7}, "structure": {"cell": {"a": 11.262}, "sites": [["Cs", "8c", 0.25, 0.25, 0.25], ["Rb", "4a", 0, 0, 0], ["Ir", "4b", 0.5, 0.5, 0.5], ["Br", "24e", 0.2791, 0, 0]], "relaxed_in": "r²SCAN+rVV10", "starting_structure": "a calculated one from the Alexandria database"}, "ground_state": {"method": "r²SCAN+rVV10", "program": "dft", "energy_above_hull_meV_per_atom": 34, "magnetic_order": "none"}, "notes_on_the_results": {"notes": ["Every transition is moved up by 1.06 eV, which makes the least direct gap 3.15 eV, as in HSE06. That is also its band gap.", "The transition across r²SCAN+rVV10's least direct gap, at X, is forbidden or nearly so: its Kane energy 2|p|²/m is under 0.01 eV. The first transition at that point whose mean Kane energy is 1 eV or more lies 1.48 eV higher.", "Direct absorption that is under 1 per μm, but can still matter in a thick piece, begins at the least direct gap of 3.15 eV.", "Up to 10 eV, the mean ε₂, smoothed by 0.1 eV, has peaks of 5.2 at 5.1 eV, 6.6 at 6.8 eV and 4.4 at 8.6 eV.", "Sunlight (AM1.5G) offers 1.2 mA/cm² above the band gap of 3.15 eV, of which a film 500 nm thick on a mirror, with no reflection at its front, absorbs 0.3. With only the radiative loss of a perfect absorber with that gap, a film's efficiency would be 0.7%.", "Spin–orbit coupling, which is left out, narrows the least direct gap by 0.23 eV, and may move the onsets by as much."]}, "run_times": {"this_property": ["HSE06 single point with band energies (10 atoms, 3×3×3 k-mesh, bands at 3 k-points): 16 s on 16 vCPUs (Intel Xeon).", "r²SCAN+rVV10 single point with independent-particle optics (10 atoms, 4×4×4 k-mesh, 109 bands, k·p interpolation between the k-points): 48 s on 4 vCPUs (Intel Xeon).", "r²SCAN+rVV10 single point with independent-particle optics (10 atoms, 4×4×4 k-mesh, 1 k-point for the optics, 26 empty bands): 34 s on 4 vCPUs (Intel Xeon).", "Together these used 9.7 vCPU-minutes."]}}